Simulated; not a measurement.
{"material": "amorphous SiO₂/largely crystalline HfO₂ with an oxide layer of 75% Ca and 25% Ra", "family": "dipole layers between amorphous silica and largely crystalline hafnia", "design": {"dopant": "Ca", "codopant": "Ra", "share": 25}, "added_cations_1e14_per_cm2": {"Ca": 5.44, "Ra": 1.81}, "method": "Learned potentials made this structure. NEP89 quenched the two films, and PET-MAD relaxed them, and then, with every mass set to 25 u, melted the middle of the stack at 5000 K, held it at 3200 K for 4.5 ps, cooled it to 1400 K in 9 ps and then to 100 K, and relaxed it. r²SCAN at 500 eV (PAW, Γ point, dipole correction) then relaxed it for up to 12 steps, towards 0.12 eV/Å. Atoms tagged 0 stayed where the potentials put them, and those tagged 2 moved as one body. The undoped stacks' and crystalline oxides' values were calculated beforehand in the DFT code, with the same PAW files. A threshold shift is the vacuum step of a blank, which is the same stack with a layer of HfO₂, less this stack's.", "check_against_measurements": "This method missed its check: for six elements, differences between mean shifts were 0.32 V off, where 0.25 was allowed and predicting no change gives 0.44. That supports a large change's direction, and not its size. The other quantities are unchecked. No measured shift was compared for Ca. No measured shift was compared for Ra.", "limits": "There is no silicon channel, gate metal or fixed charge, and the layer was put at the interface by hand. The potentials have no explicit long-range electrostatics. PET-MAD's energies favour large dipoles more than r²SCAN's do, so it probably exaggerates differences between layers. The slab's free faces can set its gap. The melt's height is fixed by an assumed volume for each oxide, which the added thickness mostly repeats.", "note": "This is one small glass. Its step scatters from glass to glass by 0.6 to 1.2 V, depending on the layer, so only the mean of many is a prediction. A state's shares are as the DFT code divides it among the atoms, and another division would give other shares.", "zero_of_the_shifts": "The blank only adds HfO₂ to HfO₂, which should shift nothing, yet its vacuum step lies 0.26 ± 0.05 V from that of the stack with no layer, for an unknown cause. So the zero of these shifts is unsure by about that much, and those from the blank were mostly more negative than the measured ones.", "threshold_shift_of_all_cells_V": {"mean": -1.107, "standard_error": 0.083, "cells": 127, "mean_from_the_stack_with_no_layer": -0.846}, "r2SCAN": {"vacuum_step_hafnia_less_silica_eV": 0.604, "slab_gap_eV": 3.564, "highest_filled_state_shares": {"O": 0.95, "Si": 0.0, "Hf": 0.05, "Ra": 0.0, "Ca": 0.0}, "lowest_empty_state_shares": {"O": 0.69, "Si": 0.26, "Hf": 0.01, "Ra": 0.0, "Ca": 0.04}, "threshold_shift_V": -1.572, "largest_force_left_eV_per_angstrom": 0.329, "dopants": {"Ca": {"effective_coordination_number": 5.15, "oxygen_bond_angstrom": 2.345, "share_of_its_oxygens_on_Si": 0.66, "share_of_its_oxygens_on_Hf": 0.45}, "Ra": {"effective_coordination_number": 6.76, "oxygen_bond_angstrom": 2.795, "share_of_its_oxygens_on_Si": 0.29, "share_of_its_oxygens_on_Hf": 0.71}}, "Si_O_Si_bridges": 43, "oxygens_on_one_Si": 11, "O_O_bonds": 0}, "structure_from_the_learned_potentials": {"cell_angstrom": [10.5, 10.5, 29.0], "elements": "O O O Si O O Si O O Si Si Si O O Si Si O Si O Si O Si Si Si O O Si O Si O O O Si Si O O Si O O Si O O Si O O O O O O O O O O Si O Si Si O O Si O O O O O O O O Si O O O O Hf Hf O O O O O O O O Hf Hf O O Hf O O O Hf O O O O Hf Hf O O O O Hf O Hf O O O Hf O Hf Hf O O O O O Hf Hf Hf O O O Hf Hf O O Hf O Hf O O O Hf O Hf O O O O Hf O Hf O O O O Ra Ca O Ca O Ca Ca Ca Ra O O O Ca", "tags": "0110111100111100010000100000110111010111101111010000110011100111100010102121122122212112121111111122221112222122121112211221221112222211211222111111111111111111", "positions_angstrom": [[9.99, 1.163, 5.34], [7.577, 10.301, 11.166], [5.181, 1.029, 12.171], [6.334, 0.602, 7.129], [10.361, 8.311, 9.293], [8.233, 5.38, 12.32], [8.234, 3.826, 11.821], [1.001, 9.043, 11.518], [8.33, 4.993, 7.832], [7.31, 4.896, 9.096], [10.414, 1.592, 9.181], [4.057, 9.177, 9.573], [9.255, 8.246, 14.581], [0.732, 2.547, 10.172], [10.016, 8.405, 7.72], [2.273, 7.023, 6.95], [2.165, 5.665, 6.052], [7.324, 6.514, 11.603], [5.89, 4.426, 8.416], [10.462, 2.546, 6.129], [2.137, 4.033, 8.121], [7.879, 7.685, 5.906], [3.497, 4.008, 11.927], [8.198, 4.75, 6.215], [9.816, 9.944, 7.219], [5.176, 10.099, 6.577], [4.969, 8.501, 6.799], [7.59, 0.715, 6.111], [5.77, 2.25, 13.193], [7.199, 6.319, 9.91], [8.616, 7.689, 7.344], [6.296, 1.899, 10.054], [0.667, 3.718, 11.234], [0.156, 8.042, 15.45], [2.608, 6.528, 8.475], [0.8, 5.08, 10.26], [9.007, 10.452, 5.894], [4.643, 3.414, 12.994], [3.32, 5.046, 10.457], [7.463, 0.742, 9.902], [3.822, 2.745, 10.752], [3.49, 7.952, 6.355], [5.031, 6.202, 13.375], [1.504, 7.863, 14.609], [8.877, 1.477, 9.617], [5.956, 1.599, 14.589], [8.546, 9.016, 5.143], [7.228, 2.874, 12.621], [6.987, 0.029, 8.494], [0.841, 7.789, 6.999], [8.214, 6.169, 5.372], [1.482, 3.083, 5.768], [4.408, 8.386, 10.914], [4.836, 1.524, 10.631], [6.249, 7.796, 6.062], [5.566, 3.624, 7.017], [2.146, 5.137, 9.315], [5.781, 6.048, 11.888], [0.698, 0.227, 9.402], [2.477, 4.132, 6.536], [10.492, 2.224, 7.711], [7.911, 3.92, 10.227], [4.328, 0.259, 9.72], [2.493, 8.979, 9.223], [3.568, 5.519, 12.899], [5.664, 2.043, 7.33], [4.088, 3.887, 6.389], [4.992, 8.235, 8.388], [1.039, 9.264, 9.944], [6.736, 4.058, 5.968], [1.904, 3.683, 12.265], [9.41, 3.754, 5.785], [3.564, 0.4, 21.844], [8.975, 0.167, 19.73], [2.152, 5.657, 22.328], [9.934, 5.721, 19.133], [7.668, 7.168, 18.085], [8.773, 2.158, 23.808], [8.774, 9.154, 23.809], [2.316, 5.656, 20.253], [1.037, 0.407, 22.043], [6.288, 3.908, 22.044], [0.715, 9.158, 23.855], [0.215, 5.008, 17.443], [10.068, 0.406, 23.435], [5.066, 7.511, 18.318], [10.409, 6.733, 16.394], [2.153, 9.157, 22.329], [2.015, 4.141, 17.861], [8.774, 5.658, 23.811], [2.274, 2.327, 20.098], [8.659, 3.886, 19.649], [0.136, 0.788, 18.956], [9.569, 4.358, 15.757], [10.064, 3.305, 18.382], [7.515, 9.026, 20.138], [3.442, 7.289, 19.697], [3.561, 4.073, 19.624], [8.816, 7.401, 21.851], [3.523, 9.155, 23.802], [8.816, 0.402, 21.852], [0.714, 2.158, 23.856], [9.774, 2.409, 15.168], [2.782, 9.203, 20.147], [8.908, 7.365, 19.751], [6.289, 0.409, 22.043], [3.563, 3.904, 21.845], [1.035, 3.907, 22.04], [4.816, 7.407, 23.43], [2.297, 7.31, 18.093], [7.404, 9.158, 22.336], [2.151, 2.158, 22.328], [8.21, 10.22, 17.942], [5.962, 2.157, 23.857], [7.392, 4.212, 18.166], [9.381, 0.597, 14.165], [8.476, 1.639, 16.327], [4.816, 0.406, 23.429], [10.068, 3.906, 23.434], [1.313, 2.12, 18.138], [4.781, 2.436, 19.607], [1.038, 7.406, 22.042], [6.289, 7.408, 22.045], [6.167, 5.742, 18.727], [4.816, 3.907, 23.429], [5.963, 5.656, 23.857], [7.99, 2.041, 20.124], [6.564, 8.987, 18.05], [0.011, 9.368, 16.413], [7.403, 2.158, 22.335], [3.521, 2.155, 23.799], [3.523, 5.658, 23.8], [0.716, 5.656, 23.855], [10.068, 7.406, 23.434], [5.33, 10.379, 18.691], [8.672, 10.124, 15.878], [3.565, 7.403, 21.844], [4.844, 5.654, 20.187], [6.903, 9.146, 16.06], [8.813, 3.905, 21.852], [7.403, 5.658, 22.337], [5.963, 9.159, 23.856], [3.818, 0.675, 19.703], [2.746, 0.704, 18.021], [0.861, 2.073, 16.156], [9.803, 3.463, 12.108], [4.593, 7.743, 13.639], [5.941, 2.246, 17.091], [5.902, 9.334, 12.548], [7.66, 7.916, 12.184], [2.522, 7.765, 12.673], [5.941, 5.686, 14.585], [1.302, 9.336, 18.315], [4.86, 6.447, 9.79], [9.365, 9.482, 12.515], [3.491, 6.322, 16.146], [7.596, 5.66, 20.28], [10.115, 8.879, 19.737], [4.681, 4.644, 17.858], [8.13, 6.272, 15.336]]}, "structure_after_r2SCAN": {"cell_angstrom": [10.5, 10.5, 29.0], "elements": "O O O Si O O Si O O Si Si Si O O Si Si O Si O Si O Si Si Si O O Si O Si O O O Si Si O O Si O O Si O O Si O O O O O O O O O O Si O Si Si O O Si O O O O O O O O Si O O O O Hf Hf O O O O O O O O Hf Hf O O Hf O O O Hf O O O O Hf Hf O O O O Hf O Hf O O O Hf O Hf Hf O O O O O Hf Hf Hf O O O Hf Hf O O Hf O Hf O O O Hf O Hf O O O O Hf O Hf O O O O Ra Ca O Ca O Ca Ca Ca Ra O O O Ca", "tags": "0110111100111100010000100000110111010111101111010000110011100111100010102121122122212112121111111122221112222122121112211221221112222211211222111111111111111111", "positions_angstrom": [[9.99, 1.163, 5.34], [7.654, 10.408, 11.176], [5.175, 0.979, 12.068], [6.334, 0.602, 7.129], [10.355, 8.317, 9.288], [8.248, 5.456, 12.261], [8.218, 3.889, 11.813], [1.062, 9.034, 11.464], [8.33, 4.993, 7.832], [7.31, 4.896, 9.096], [10.388, 1.613, 9.185], [4.011, 9.169, 9.555], [8.982, 7.938, 14.36], [0.699, 2.559, 10.186], [10.016, 8.405, 7.72], [2.273, 7.023, 6.95], [2.165, 5.665, 6.052], [7.275, 6.559, 11.568], [5.89, 4.426, 8.416], [10.462, 2.546, 6.129], [2.137, 4.033, 8.121], [7.879, 7.685, 5.906], [3.501, 3.961, 11.887], [8.198, 4.75, 6.215], [9.816, 9.944, 7.219], [5.176, 10.099, 6.577], [4.969, 8.501, 6.799], [7.59, 0.715, 6.111], [5.767, 2.176, 13.097], [7.172, 6.324, 9.876], [8.616, 7.689, 7.344], [6.278, 1.918, 9.998], [0.649, 3.734, 11.244], [-0.134, 7.672, 15.214], [2.608, 6.528, 8.475], [0.796, 5.084, 10.254], [9.007, 10.452, 5.894], [4.577, 3.297, 13.005], [3.324, 5.007, 10.418], [7.468, 0.775, 9.889], [3.818, 2.722, 10.707], [3.49, 7.952, 6.355], [5.012, 6.203, 13.34], [1.188, 7.297, 14.386], [8.834, 1.559, 9.513], [6.035, 1.333, 14.38], [8.546, 9.016, 5.143], [7.188, 2.957, 12.613], [6.987, 0.029, 8.494], [0.841, 7.789, 6.999], [8.214, 6.169, 5.372], [1.482, 3.083, 5.768], [4.236, 8.346, 10.887], [4.825, 1.49, 10.557], [6.249, 7.796, 6.062], [5.566, 3.624, 7.017], [2.145, 5.135, 9.314], [5.778, 5.984, 11.873], [0.645, 0.24, 9.416], [2.477, 4.132, 6.536], [10.492, 2.224, 7.711], [7.918, 3.928, 10.217], [4.308, 0.252, 9.63], [2.462, 9.038, 9.082], [3.579, 5.468, 12.819], [5.664, 2.043, 7.33], [4.088, 3.887, 6.389], [4.992, 8.235, 8.388], [1.059, 9.277, 9.901], [6.736, 4.058, 5.968], [1.902, 3.661, 12.25], [9.41, 3.754, 5.785], [3.128, -0.11, 21.373], [8.565, -0.267, 19.282], [1.716, 5.147, 21.858], [9.574, 5.384, 18.966], [7.263, 6.774, 17.544], [8.336, 1.648, 23.338], [8.338, 8.644, 23.339], [1.894, 5.087, 19.769], [0.6, -0.103, 21.573], [5.852, 3.398, 21.573], [0.279, 8.648, 23.385], [0.284, 4.927, 17.488], [9.632, -0.104, 22.965], [4.64, 6.991, 17.772], [9.975, 6.573, 16.382], [1.717, 8.646, 21.859], [1.916, 3.574, 17.543], [8.337, 5.148, 23.34], [1.927, 1.762, 19.672], [8.37, 3.499, 19.176], [-0.297, 0.335, 18.461], [9.772, 4.093, 15.633], [10.016, 3.062, 18.219], [7.064, 8.573, 19.695], [3.056, 6.704, 19.211], [3.274, 3.481, 19.192], [8.38, 6.891, 21.381], [3.086, 8.644, 23.331], [8.38, -0.108, 21.382], [0.278, 1.648, 23.386], [9.682, 2.189, 14.939], [2.41, 8.62, 19.639], [8.409, 6.996, 19.315], [5.852, -0.101, 21.573], [3.127, 3.394, 21.375], [0.599, 3.397, 21.57], [4.38, 6.897, 22.96], [1.802, 6.468, 17.632], [6.968, 8.648, 21.866], [1.715, 1.648, 21.858], [7.789, 9.71, 17.511], [5.526, 1.647, 23.386], [7.272, 3.947, 17.568], [9.12, 0.402, 13.883], [8.545, 1.335, 16.212], [4.379, -0.104, 22.959], [9.632, 3.396, 22.964], [0.986, 1.652, 17.734], [4.444, 1.841, 19.262], [0.602, 6.896, 21.572], [5.853, 6.898, 21.575], [5.799, 5.282, 18.205], [4.38, 3.396, 22.959], [5.527, 5.146, 23.387], [7.62, 1.62, 19.562], [6.11, 8.528, 17.366], [-0.123, 9.144, 15.98], [6.967, 1.648, 21.865], [3.085, 1.645, 23.329], [3.087, 5.148, 23.33], [0.28, 5.146, 23.385], [9.632, 6.896, 22.964], [4.923, 9.827, 18.176], [8.507, 9.874, 15.546], [3.129, 6.892, 21.374], [4.442, 5.176, 19.682], [6.558, 9.094, 15.445], [8.377, 3.395, 21.382], [6.967, 5.148, 21.867], [5.526, 8.649, 23.386], [3.43, 0.106, 19.258], [2.335, 0.145, 17.624], [0.825, 1.686, 15.69], [9.78, 3.494, 12.116], [4.55, 7.719, 13.583], [5.909, 1.666, 16.993], [5.988, 9.481, 13.178], [7.467, 8.011, 12.05], [2.489, 7.762, 12.687], [5.812, 5.572, 14.56], [0.895, 8.818, 17.934], [4.84, 6.476, 9.832], [9.321, 9.313, 12.306], [3.066, 5.145, 15.585], [7.142, 5.198, 19.793], [9.694, 8.442, 19.336], [4.506, 3.973, 17.45], [8.022, 5.711, 15.483]]}, "run_times": ["melt and quench of 2 cells with the learned potential PET-MAD, 64 runs (160 atoms): 3,443 to 6,582 s each on 4 vCPUs (AMD EPYC, Intel Xeon).", "r²SCAN relaxation, 127 runs (160 atoms): 231 to 2,718 s each on 16 vCPUs (AMD EPYC, Intel Xeon).", "HSE06 single point, 4 runs (160 atoms): 812 to 946 s each on 16 vCPUs (Intel Xeon)."]}